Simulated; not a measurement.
{"formula": "K3FeAs2", "space_group": "Ibam", "property": "refractive index and optical absorption", "method": {"name": "r²SCAN+rVV10 by independent particles, moved to HSE06's gap, without excitons, local fields, phonons or spin–orbit coupling", "program": "dft", "known_error": "We have no test on magnets, and in our tests on 54 other crystals with direct gaps over 1.2 eV, it missed the refractive index measured below the gap by 3% on average."}, "notes": ["In a magnet one shift for all transitions is crude, and those within an ion's own shell, which colour many such crystals, are missing.", "HSE06 can open a false gap in a magnetic chalcogenide, pnictide or intermetallic compound of V, Cr, Fe, Co or Ni that is really a metal, or make a real gap far too wide: in one of our tests three times the measured one.", "The onsets share the error of HSE06's gap. In our tests on 44 magnetic insulators of 3d metals, HSE06 missed the measured gap, mostly an edge of absorption, by 0.7 eV on average, and was usually too wide.", "The remaining notes are on the crystal's structure and ground state.", "r²SCAN puts the magnetic metals Cr, Fe and Co too low in energy beside many of their compounds, so one that has been made can seem unstable, most of all where that element is among its competing phases.", "r²SCAN's large moments can open a gap in a chalcogenide or pnictide of Fe, Co or Ni that is really a metal, as FeSe is, though a real gap may also be over twice as wide.", "r²SCAN+rVV10 can choose the wrong magnetic order, or give one to a crystal that really has none."], "values": {"refractive_index_at_long_wavelengths": 2.66, "electronic_permittivity": 7.08, "refractive_index_at_589_nm": 3.07, "refractive_index_at_589_nm_by_polarisation": {"along a": 3.34, "along b": 2.99, "along c": 2.88}, "birefringence_at_long_wavelengths": 0.294, "birefringence_at_589_nm": 0.46, "abbe_number": null, "onset_of_direct_absorption_at_1_per_μm_eV": 1.5, "onset_above_band_gap_eV": 0.26, "onset_of_direct_absorption_at_10_per_μm_eV": 1.84, "direct_absorption_at_589_nm_per_μm": 27, "efficiency_of_an_ideal_solar_cell_0.5_μm_thick_by_direct_absorption_percent": 24.8}, "structure": {"cell": {"a": 7.812, "b": 14.365, "c": 6.332}, "sites": [["K", "4a", 0, 0, 0.25], ["K", "8j", 0.2045, 0.3189, 0], ["Fe", "4b", 0.5, 0, 0.25], ["As", "8j", 0.1764, 0.5915, 0]], "relaxed_in": "r²SCAN+rVV10", "starting_structure": "a calculated one from the Alexandria database"}, "ground_state": {"method": "r²SCAN+rVV10", "program": "dft", "energy_above_hull_meV_per_atom": 32, "magnetic_order": "antiferromagnetic"}, "notes_on_the_results": {"notes": ["Every transition is moved up by 0.66 eV, which makes the least direct gap 1.48 eV, as in HSE06. The band gap in HSE06 is 1.24 eV, and without phonons nothing is absorbed between the two.", "The transition across r²SCAN+rVV10's least direct gap is weak: its Kane energy 2|p|²/m is 0.17 eV, as a mean over polarisations (0.50 along a, 0.00 along b and 0.00 along c). The first transition at that point whose mean Kane energy is 1 eV or more lies 0.48 eV higher.", "Some polarisation reaches 1 per μm at 1.48 eV, and at 1.60 eV all of them do, a spread of 0.12 eV. By axis, it is first reached at 1.48 eV along a, 1.55 eV along b and 1.60 eV along c.", "Up to 8 eV, the mean ε₂, smoothed by 0.1 eV, has peaks of 7.3 at 2.1 eV, 8.2 at 3.3 eV, 5.7 at 4.8 eV and 5.1 at 6.1 eV.", "Light of 589 nm lies above the direct gap, so the index there is the real part of a complex one, which we haven't tested and which can change fast with the wavelength. The mean index doesn't rise from 656 nm to 486, where it is 3.65 and 2.55, so it has no Abbe number.", "Sunlight (AM1.5G) offers 38.2 mA/cm² above the band gap of 1.24 eV, of which a film 500 nm thick on a mirror, with no reflection at its front, absorbs 28.8 by direct transitions. With only the radiative loss of a perfect absorber with that gap, a film's efficiency would be 24.8%."]}, "run_times": {"this_property": ["HSE06 single point with band energies (24 atoms, 18 k-points, bands at 10 k-points, spin-polarised): 1.9 min on 32 vCPUs (Intel Xeon).", "r²SCAN+rVV10 single point with independent-particle optics (24 atoms, 60 k-points, 30-point k-mesh for the optics, 291 bands, k·p interpolation between the k-points, spin-polarised): 64 s on 16 vCPUs (AMD EPYC).", "r²SCAN+rVV10 single point with independent-particle optics (24 atoms, 60 k-points, 1 k-point for the optics, 58 empty bands, spin-polarised): 35 s on 16 vCPUs (AMD EPYC).", "Together these used 87 vCPU-minutes."]}}